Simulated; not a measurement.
{"material": "amorphous Ge₀.₉Ca₀.₁O₁.₉ on Si₃Ge", "family": "amorphous insulators on silicon, germanium and other cubic channels", "design": {"channel": "Si3Ge", "host": "Ge", "guest": "Ca", "share": 0.1, "nitrogen": 0}, "what": "one periodic stack of amorphous Ge₀.₉Ca₀.₁O₁.₉ and Si₃Ge(001), with two interfaces", "formula": "Ca4Ge64O100Si64", "method": "A stack is periodic, with two abrupt interfaces on Si₃Ge(001), and has no native oxide, interlayer, hydrogen or fixed charge. The insulator has just enough extra anions to take the electrons of the faces' cut bonds. The channel is an unstrained, ordered cell of eight atoms, and not a random alloy. The insulator was melted and quenched between the faces by the learned potential PET-MAD, with every mass set to 25 u, under restraints that keep the channel whole, its back bonds free of anions, the anions apart and the film unpolarised. Then r²SCAN relaxed it for up to about eight steps at one k-point, with the channel's inner planes held, and lined up the two sides by the potentials at their atoms. The insulator's edges are medians over 6 cells of the glass alone, which PET-MAD quenched and r²SCAN relaxed. They are from PBE0 with 1/ε∞ of exact exchange, in one snapshot of PET-MAD's zero-point and 300 K vibrations. The channel's edges are HSE06's at r²SCAN's lattice, with the valence edge raised as spin–orbit coupling raises r²SCAN's. The code is our DFT code, but for the channel's lattice and spin–orbit shift and the glass's ε∞, which are VASP's.", "check_against_measurements": {"summary": "This method failed its check, against internal photoemission from one group on 12 channels and photoemission from seven groups on silicon. Between channels, a change in the insulator's conduction edge over the channel's valence edge was 0.68 eV off (root mean square), where 0.5 was allowed and predicting no change gives 0.70. A change of insulator was 0.69 eV off for electrons, against 0.64, and 0.87 for holes, against 0.92. Without silica, both were about twice as far off as predicting no change. Against internal photoemission, the conduction edges of insulators other than silica lay 0.5 eV too low on silicon, on average, and 0.5 eV too high on germanium. Barriers for holes were 0.7 eV too high on average, and Al₂O₃'s and HfO₂'s on silicon 0.9 to 2.3 eV too high. Nine of the alloy channels weren't compared, SiGe among them. The channel's gap, which the barrier for electrons subtracts, is unchecked, as are the density, the permittivity and the bonds.", "properties": {}}, "caveats": ["The potential feels no long-range field, and it sets where the ions near the interface end up, and so the interface's dipole. Melting eight pairs again in r²SCAN moved their mean barriers by up to 0.7 eV, and the standard errors leave that out.", "A stack has a gap if r²SCAN gives it over 0.3 eV at its one k-point. The others are averaged in, and the mean is unsound if they are the majority.", "By our own rule, a cell is partly crystallised if its cations' strongest Bragg peak is over half a perfect crystal's. Glassy ones have 0.15 to 0.4 of it, and some lie between.", "The hybrid's gaps of these glasses can miss those of real films by about 2 eV either way. Silica's is 9.9 eV against a measured 8.9 (Afanas'ev and Stesmans, 2000)."], "this_stack": {"electron_barrier_ev": null, "hole_barrier_ev": null, "r2scan_gap_at_one_k_point_ev": 0.068}, "mean_of_all_stacks": {"electron_barrier_ev": null, "hole_barrier_ev": null, "percent_with_a_gap": 30.0}, "partly_crystallised": false, "strongest_bragg_peak_of_the_cations": 0.247, "mean_atom_of_the_channel_faces": {"bonds_to_insulator_anions": 2.188, "bonds_to_insulator_cations": 0.0, "bonds_along_the_face": 0.0, "share_with_under_four_bonds": 0.0}, "largest_force_left_ev_angstrom": 0.436, "quench_ps": 15.0, "structure_from_learned_potential": {"lattice_angstrom": [[10.99, 0.0, 0.0], [0.0, 10.99, 0.0], [0.0, 0.0, 33.47]], "sites_fractional": [["Si", 0.9855, 0.9803, 0.415], ["Si", 0.271, 0.2734, 0.4126], ["Si", 0.9992, 0.4842, 0.4136], ["Si", 0.286, 0.7757, 0.4098], ["Si", 0.4916, 0.9756, 0.4096], ["Si", 0.8067, 0.2667, 0.418], ["Si", 0.4789, 0.4797, 0.4082], ["Si", 0.7771, 0.7707, 0.4191], ["Ge", 0.1312, 0.3745, 0.3695], ["Si", 0.3811, 0.127, 0.3728], ["Ge", 0.1282, 0.8747, 0.3725], ["Si", 0.3833, 0.6291, 0.3682], ["Ge", 0.6389, 0.3662, 0.3766], ["Si", 0.8887, 0.1244, 0.3713], ["Ge", 0.6349, 0.865, 0.3714], ["Si", 0.882, 0.6285, 0.3752], ["Si", 0.0031, 0.251, 0.3285], ["Ge", 0.2525, 0.0046, 0.3299], ["Si", 0.0021, 0.7485, 0.3304], ["Ge", 0.2523, 0.5054, 0.3278], ["Si", 0.506, 0.2494, 0.3309], ["Ge", 0.7523, 0.0042, 0.3299], ["Si", 0.5058, 0.7518, 0.3278], ["Ge", 0.7544, 0.5027, 0.3318], ["Si", 0.1236, 0.1264, 0.2873], ["Si", 0.3764, 0.3736, 0.2873], ["Si", 0.1236, 0.6264, 0.2873], ["Si", 0.3764, 0.8736, 0.2873], ["Si", 0.6236, 0.1264, 0.2873], ["Si", 0.8764, 0.3736, 0.2873], ["Si", 0.6236, 0.6264, 0.2873], ["Si", 0.8764, 0.8736, 0.2873], ["Si", 0.9986, 0.0014, 0.2472], ["Si", 0.2514, 0.2486, 0.2472], ["Si", 0.9986, 0.5014, 0.2472], ["Si", 0.2514, 0.7486, 0.2472], ["Si", 0.4986, 0.0014, 0.2472], ["Si", 0.7514, 0.2486, 0.2472], ["Si", 0.4986, 0.5014, 0.2472], ["Si", 0.7514, 0.7486, 0.2472], ["Ge", 0.1236, 0.3736, 0.2061], ["Si", 0.3764, 0.1264, 0.2061], ["Ge", 0.1236, 0.8736, 0.2061], ["Si", 0.3764, 0.6264, 0.2061], ["Ge", 0.6236, 0.3736, 0.2061], ["Si", 0.8764, 0.1264, 0.2061], ["Ge", 0.6236, 0.8736, 0.2061], ["Si", 0.8764, 0.6264, 0.2061], ["Si", 0.9986, 0.2486, 0.1642], ["Ge", 0.2514, 0.0014, 0.1642], ["Si", 0.9986, 0.7486, 0.1642], ["Ge", 0.2514, 0.5014, 0.1642], ["Si", 0.4986, 0.2486, 0.1642], ["Ge", 0.7514, 0.0014, 0.1642], ["Si", 0.4986, 0.7486, 0.1642], ["Ge", 0.7514, 0.5014, 0.1642], ["Si", 0.1236, 0.1264, 0.1231], ["Si", 0.3764, 0.3736, 0.1231], ["Si", 0.1236, 0.6264, 0.1231], ["Si", 0.3764, 0.8736, 0.1231], ["Si", 0.6236, 0.1264, 0.1231], ["Si", 0.8764, 0.3736, 0.1231], ["Si", 0.6236, 0.6264, 0.1231], ["Si", 0.8764, 0.8736, 0.1231], ["Si", 0.009, 0.9916, 0.0822], ["Si", 0.2554, 0.2422, 0.0835], ["Si", 0.9975, 0.5046, 0.0848], ["Si", 0.2518, 0.7483, 0.0811], ["Si", 0.4997, 0.0016, 0.082], ["Si", 0.7503, 0.2462, 0.0826], ["Si", 0.4996, 0.501, 0.0838], ["Si", 0.7544, 0.7454, 0.0821], ["Ge", 0.1243, 0.3722, 0.048], ["Si", 0.3865, 0.1339, 0.0407], ["Ge", 0.1156, 0.8564, 0.0332], ["Si", 0.3977, 0.6403, 0.0435], ["Ge", 0.6108, 0.3648, 0.0416], ["Si", 0.8912, 0.1269, 0.0461], ["Ge", 0.6289, 0.8734, 0.0416], ["Si", 0.9033, 0.6467, 0.0424], ["Si", 0.9806, 0.2778, 0.0054], ["Ge", 0.2723, 0.9891, 0.9978], ["Si", 0.0704, 0.7095, 0.9758], ["Ge", 0.2621, 0.5022, 0.0124], ["Si", 0.4806, 0.3288, 0.9826], ["Ge", 0.7981, 0.9779, 0.0054], ["Si", 0.5065, 0.8375, 0.9837], ["Ge", 0.775, 0.4963, 0.0127], ["O", 0.5156, 0.8849, 0.7053], ["Ge", 0.1022, 0.8326, 0.732], ["Ge", 0.207, 0.7634, 0.8892], ["O", 0.575, 0.5692, 0.8901], ["Ge", 0.4551, 0.8808, 0.5747], ["Ge", 0.8209, 0.3181, 0.8604], ["Ge", 0.8468, 0.8603, 0.6934], ["O", 0.0638, 0.5294, 0.4561], ["O", 0.1676, 0.4361, 0.5967], ["O", 0.1799, 0.1708, 0.5466], ["O", 0.8761, 0.3778, 0.9969], ["O", 0.2184, 0.1584, 0.8701], ["Ge", 0.2026, 0.3417, 0.6945], ["O", 0.7381, 0.7483, 0.7014], ["O", 0.6298, 0.3498, 0.5956], ["O", 0.5703, 0.0217, 0.4488], ["Ge", 0.4455, 0.4906, 0.4971], ["O", 0.8539, 0.4504, 0.8338], ["Ge", 0.9023, 0.619, 0.9346], ["O", 0.3604, 0.7353, 0.8975], ["O", 0.5119, 0.6708, 0.6604], ["Ge", 0.2655, 0.0641, 0.7094], ["Ge", 0.1762, 0.6078, 0.4821], ["Ge", 0.5988, 0.4001, 0.547], ["O", 0.8761, 0.3973, 0.6099], ["O", 0.8169, 0.6505, 0.8899], ["Ge", 0.7617, 0.215, 0.5125], ["Ge", 0.4935, 0.3552, 0.8285], ["Ge", 0.5704, 0.9734, 0.8701], ["O", 0.2548, 0.0406, 0.9463], ["O", 0.1785, 0.1829, 0.6896], ["O", 0.094, 0.7964, 0.5981], ["O", 0.5315, 0.9262, 0.6197], ["O", 0.9976, 0.5875, 0.6332], ["O", 0.775, 0.2619, 0.695], ["O", 0.3576, 0.0189, 0.5759], ["Ge", 0.1856, 0.7937, 0.5515], ["O", 0.6848, 0.4773, 0.6705], ["O", 0.9028, 0.3775, 0.4287], ["O", 0.1512, 0.5866, 0.9828], ["O", 0.4343, 0.2436, 0.7967], ["O", 0.6436, 0.2927, 0.8342], ["Ge", 0.6179, 0.5636, 0.7777], ["Ge", 0.6831, 0.1508, 0.8104], ["O", 0.0348, 0.244, 0.9611], ["O", 0.1776, 0.9253, 0.5232], ["O", 0.1568, 0.754, 0.7737], ["O", 0.362, 0.851, 0.9926], ["O", 0.3149, 0.364, 0.6567], ["Ge", 0.5797, 0.7392, 0.7017], ["O", 0.7337, 0.1086, 0.9769], ["O", 0.2545, 0.3786, 0.7418], ["Ge", 0.7324, 0.4478, 0.6217], ["Ge", 0.657, 0.478, 0.9237], ["Ca", 0.0571, 0.1985, 0.491], ["O", 0.4357, 0.5151, 0.5997], ["O", 0.784, 0.1382, 0.6198], ["O", 0.387, 0.8772, 0.4238], ["O", 0.0831, 0.2407, 0.7884], ["O", 0.9179, 0.827, 0.648], ["Ge", 0.9229, 0.1628, 0.5951], ["Ge", 0.2961, 0.489, 0.6229], ["O", 0.5319, 0.9045, 0.527], ["Ge", 0.6073, 0.0948, 0.9477], ["O", 0.5961, 0.8197, 0.8773], ["Ge", 0.6741, 0.3762, 0.7104], ["O", 0.7126, 0.4546, 0.7543], ["O", 0.2561, 0.3935, 0.8275], ["O", 0.2041, 0.2475, 0.4528], ["O", 0.5618, 0.5518, 0.5302], ["Ca", 0.0385, 0.1157, 0.8331], ["O", 0.3765, 0.378, 0.4199], ["O", 0.1647, 0.6557, 0.8538], ["O", 0.7277, 0.7301, 0.461], ["O", 0.509, 0.5387, 0.4521], ["O", 0.2399, 0.718, 0.452], ["O", 0.3778, 0.0858, 0.4946], ["O", 0.7332, 0.369, 0.5202], ["Ge", 0.4883, 0.9835, 0.665], ["O", 0.1148, 0.6771, 0.5248], ["O", 0.4184, 0.0131, 0.874], ["O", 0.5396, 0.6566, 0.7443], ["O", 0.4955, 0.2049, 0.9562], ["O", 0.2909, 0.5163, 0.5024], ["O", 0.0029, 0.023, 0.5996], ["O", 0.3297, 0.7726, 0.5707], ["Ge", 0.5148, 0.7111, 0.9045], ["O", 0.1403, 0.7847, 0.6844], ["Ge", 0.8294, 0.6082, 0.8395], ["O", 0.9665, 0.4793, 0.9183], ["O", 0.652, 0.0825, 0.8975], ["O", 0.7961, 0.0091, 0.6956], ["Ge", 0.0391, 0.3419, 0.9199], ["O", 0.52, 0.3335, 0.7175], ["O", 0.6245, 0.0086, 0.8222], ["O", 0.892, 0.1827, 0.5426], ["O", 0.535, 0.9545, 0.9547], ["O", 0.5005, 0.4967, 0.8064], ["O", 0.8876, 0.8769, 0.9805], ["O", 0.5736, 0.1182, 0.6721], ["Ca", 0.6982, 0.7385, 0.5268], ["O", 0.3291, 0.0148, 0.6633], ["Ge", 0.2723, 0.0541, 0.5322], ["O", 0.7356, 0.3525, 0.9044], ["O", 0.8795, 0.8784, 0.4225], ["Ge", 0.7331, 0.1295, 0.6693], ["O", 0.1934, 0.3736, 0.9113], ["O", 0.0691, 0.4116, 0.6793], ["O", 0.5524, 0.7484, 0.5767], ["O", 0.6941, 0.587, 0.6002], ["Ge", 0.0897, 0.652, 0.8073], ["O", 0.7015, 0.6493, 0.8117], ["O", 0.0375, 0.2506, 0.6173], ["Ge", 0.9402, 0.875, 0.598], ["O", 0.7575, 0.555, 0.9585], ["O", 0.8305, 0.1766, 0.8295], ["O", 0.0325, 0.0398, 0.4544], ["O", 0.3968, 0.0961, 0.7361], ["O", 0.1842, 0.916, 0.8722], ["O", 0.4725, 0.3443, 0.5192], ["O", 0.635, 0.1287, 0.5245], ["Ge", 0.1606, 0.3732, 0.7853], ["Ge", 0.1103, 0.6926, 0.643], ["Ge", 0.2728, 0.3117, 0.8717], ["Ge", 0.5424, 0.6332, 0.6109], ["O", 0.9667, 0.2628, 0.8802], ["O", 0.8467, 0.8334, 0.5615], ["O", 0.5482, 0.4355, 0.9576], ["O", 0.801, 0.1979, 0.4623], ["O", 0.431, 0.3299, 0.8762], ["O", 0.1272, 0.7679, 0.9342], ["O", 0.1745, 0.9738, 0.7391], ["O", 0.3425, 0.3766, 0.9875], ["O", 0.2559, 0.6276, 0.6442], ["O", 0.9448, 0.8495, 0.7347], ["O", 0.6474, 0.1634, 0.7598], ["O", 0.0787, 0.5101, 0.7851], ["Ca", 0.2257, 0.1613, 0.6138], ["Ge", 0.2769, 0.0277, 0.8956], ["Ge", 0.4953, 0.211, 0.7495], ["O", 0.9422, 0.6993, 0.8182], ["Ge", 0.0294, 0.4224, 0.6271], ["Ge", 0.5287, 0.0386, 0.4986], ["O", 0.539, 0.7191, 0.9563]]}, "structure_after_r2scan": {"lattice_angstrom": [[10.99, 0.0, 0.0], [0.0, 10.99, 0.0], [0.0, 0.0, 33.47]], "sites_fractional": [["Si", 0.9771, 0.9825, 0.4134], ["Si", 0.2652, 0.2734, 0.4112], ["Si", 0.9873, 0.4777, 0.4093], ["Si", 0.2784, 0.7714, 0.4078], ["Si", 0.4809, 0.9735, 0.4063], ["Si", 0.7917, 0.2644, 0.4128], ["Si", 0.4715, 0.4813, 0.4067], ["Si", 0.7727, 0.7704, 0.4159], ["Ge", 0.1267, 0.3724, 0.3676], ["Si", 0.3746, 0.1274, 0.3719], ["Ge", 0.1221, 0.8749, 0.3724], ["Si", 0.3781, 0.6281, 0.3668], ["Ge", 0.6304, 0.3691, 0.3751], ["Si", 0.8818, 0.1226, 0.3693], ["Ge", 0.6301, 0.8663, 0.3702], ["Si", 0.877, 0.628, 0.3736], ["Si", 0.9998, 0.2479, 0.3274], ["Ge", 0.2494, 0.0023, 0.3293], ["Si", 0.0005, 0.7473, 0.3297], ["Ge", 0.2499, 0.5032, 0.3267], ["Si", 0.5018, 0.2476, 0.3302], ["Ge", 0.7497, 0.0019, 0.3283], ["Si", 0.5035, 0.7502, 0.3271], ["Ge", 0.752, 0.502, 0.3305], ["Si", 0.1236, 0.1264, 0.2873], ["Si", 0.3764, 0.3736, 0.2873], ["Si", 0.1236, 0.6264, 0.2873], ["Si", 0.3764, 0.8736, 0.2873], ["Si", 0.6236, 0.1264, 0.2873], ["Si", 0.8764, 0.3736, 0.2873], ["Si", 0.6236, 0.6264, 0.2873], ["Si", 0.8764, 0.8736, 0.2873], ["Si", 0.9986, 0.0014, 0.2472], ["Si", 0.2514, 0.2486, 0.2472], ["Si", 0.9986, 0.5014, 0.2472], ["Si", 0.2514, 0.7486, 0.2472], ["Si", 0.4986, 0.0014, 0.2472], ["Si", 0.7514, 0.2486, 0.2472], ["Si", 0.4986, 0.5014, 0.2472], ["Si", 0.7514, 0.7486, 0.2472], ["Ge", 0.1236, 0.3736, 0.2061], ["Si", 0.3764, 0.1264, 0.2061], ["Ge", 0.1236, 0.8736, 0.2061], ["Si", 0.3764, 0.6264, 0.2061], ["Ge", 0.6236, 0.3736, 0.2061], ["Si", 0.8764, 0.1264, 0.2061], ["Ge", 0.6236, 0.8736, 0.2061], ["Si", 0.8764, 0.6264, 0.2061], ["Si", 0.9986, 0.2486, 0.1642], ["Ge", 0.2514, 0.0014, 0.1642], ["Si", 0.9986, 0.7486, 0.1642], ["Ge", 0.2514, 0.5014, 0.1642], ["Si", 0.4986, 0.2486, 0.1642], ["Ge", 0.7514, 0.0014, 0.1642], ["Si", 0.4986, 0.7486, 0.1642], ["Ge", 0.7514, 0.5014, 0.1642], ["Si", 0.1236, 0.1264, 0.1231], ["Si", 0.3764, 0.3736, 0.1231], ["Si", 0.1236, 0.6264, 0.1231], ["Si", 0.3764, 0.8736, 0.1231], ["Si", 0.6236, 0.1264, 0.1231], ["Si", 0.8764, 0.3736, 0.1231], ["Si", 0.6236, 0.6264, 0.1231], ["Si", 0.8764, 0.8736, 0.1231], ["Si", 0.0054, 0.9958, 0.083], ["Si", 0.2523, 0.2454, 0.0833], ["Si", 0.9937, 0.5079, 0.0843], ["Si", 0.2488, 0.7541, 0.0817], ["Si", 0.4962, 0.0061, 0.0812], ["Si", 0.7461, 0.2465, 0.0819], ["Si", 0.4986, 0.502, 0.0832], ["Si", 0.7533, 0.7467, 0.081], ["Ge", 0.1165, 0.3736, 0.0478], ["Si", 0.3864, 0.1457, 0.0393], ["Ge", 0.1161, 0.867, 0.0362], ["Si", 0.3833, 0.6362, 0.044], ["Ge", 0.6058, 0.3655, 0.0402], ["Si", 0.8839, 0.1236, 0.045], ["Ge", 0.6213, 0.871, 0.041], ["Si", 0.8933, 0.641, 0.0386], ["Si", 0.9717, 0.278, 0.0061], ["Ge", 0.2668, 0.9969, 0.0029], ["Si", 0.0286, 0.7318, 0.9849], ["Ge", 0.2403, 0.5089, 0.0092], ["Si", 0.461, 0.3224, 0.986], ["Ge", 0.7988, 0.9671, 0.0054], ["Si", 0.4955, 0.8403, 0.9842], ["Ge", 0.7632, 0.4917, 0.0105], ["O", 0.4956, 0.8693, 0.6995], ["Ge", 0.0599, 0.8269, 0.7283], ["Ge", 0.1643, 0.7723, 0.8964], ["O", 0.5318, 0.5682, 0.8908], ["Ge", 0.423, 0.8735, 0.5679], ["Ge", 0.7929, 0.32, 0.8623], ["Ge", 0.8121, 0.8357, 0.6853], ["O", 0.0481, 0.5213, 0.4524], ["O", 0.1497, 0.4, 0.6067], ["O", 0.147, 0.1659, 0.5385], ["O", 0.8662, 0.3748, 0.9933], ["O", 0.1811, 0.1653, 0.8764], ["Ge", 0.1707, 0.3483, 0.6964], ["O", 0.7049, 0.7209, 0.6871], ["O", 0.5908, 0.3357, 0.5912], ["O", 0.5559, 0.0219, 0.4463], ["Ge", 0.4206, 0.48, 0.4923], ["O", 0.8253, 0.4437, 0.8315], ["Ge", 0.8714, 0.6239, 0.9323], ["O", 0.3167, 0.7298, 0.9014], ["O", 0.4667, 0.6652, 0.6539], ["Ge", 0.2346, 0.0585, 0.7018], ["Ge", 0.1586, 0.6025, 0.4775], ["Ge", 0.5702, 0.3847, 0.5421], ["O", 0.8328, 0.3807, 0.615], ["O", 0.7738, 0.6441, 0.8869], ["Ge", 0.7331, 0.208, 0.5067], ["Ge", 0.4412, 0.3473, 0.826], ["Ge", 0.533, 0.975, 0.8717], ["O", 0.2384, 0.0479, 0.9513], ["O", 0.1941, 0.1959, 0.6781], ["O", 0.0544, 0.7884, 0.5902], ["O", 0.4995, 0.9195, 0.6127], ["O", 0.9672, 0.5662, 0.6294], ["O", 0.7297, 0.239, 0.6917], ["O", 0.3232, 0.0109, 0.5683], ["Ge", 0.153, 0.7858, 0.5458], ["O", 0.6202, 0.4476, 0.6682], ["O", 0.8946, 0.3683, 0.4257], ["O", 0.1254, 0.6029, 0.9845], ["O", 0.3863, 0.2242, 0.7969], ["O", 0.5954, 0.2974, 0.8297], ["Ge", 0.5776, 0.5435, 0.7741], ["Ge", 0.6421, 0.1531, 0.8122], ["O", 0.028, 0.2452, 0.9616], ["O", 0.1361, 0.9185, 0.5185], ["O", 0.1071, 0.7807, 0.7757], ["O", 0.3527, 0.8585, 0.9939], ["O", 0.2823, 0.4399, 0.6741], ["Ge", 0.5466, 0.7185, 0.6951], ["O", 0.7387, 0.088, 0.9713], ["O", 0.2016, 0.3419, 0.7465], ["Ge", 0.6861, 0.4307, 0.6212], ["Ge", 0.6205, 0.48, 0.9243], ["Ca", 0.0315, 0.2187, 0.4828], ["O", 0.3949, 0.5046, 0.5981], ["O", 0.7399, 0.1329, 0.6129], ["O", 0.3798, 0.8729, 0.4217], ["O", 0.027, 0.2601, 0.8023], ["O", 0.9068, 0.8039, 0.6427], ["Ge", 0.8811, 0.1524, 0.5895], ["Ge", 0.2609, 0.5019, 0.6262], ["O", 0.5073, 0.8995, 0.5222], ["Ge", 0.5999, 0.0933, 0.9479], ["O", 0.5463, 0.818, 0.8749], ["Ge", 0.6226, 0.347, 0.7087], ["O", 0.668, 0.4318, 0.7502], ["O", 0.2344, 0.3883, 0.8284], ["O", 0.1957, 0.2505, 0.4514], ["O", 0.5301, 0.5376, 0.5292], ["Ca", 0.9987, 0.1147, 0.8425], ["O", 0.3702, 0.3793, 0.4201], ["O", 0.1131, 0.6781, 0.8571], ["O", 0.7173, 0.726, 0.4569], ["O", 0.4961, 0.5421, 0.4513], ["O", 0.2307, 0.7149, 0.4506], ["O", 0.3467, 0.0712, 0.488], ["O", 0.7086, 0.3618, 0.5171], ["Ge", 0.455, 0.9629, 0.6594], ["O", 0.0874, 0.6663, 0.5195], ["O", 0.3838, 0.0255, 0.8752], ["O", 0.5113, 0.6397, 0.7383], ["O", 0.4933, 0.2075, 0.9556], ["O", 0.268, 0.5083, 0.4994], ["O", 0.9599, 0.013, 0.5956], ["O", 0.3009, 0.7663, 0.5605], ["Ge", 0.4738, 0.7105, 0.9054], ["O", 0.1013, 0.7341, 0.6883], ["Ge", 0.789, 0.5994, 0.8374], ["O", 0.9269, 0.479, 0.9136], ["O", 0.6276, 0.0792, 0.8962], ["O", 0.7611, 0.9829, 0.6804], ["Ge", 0.0056, 0.3482, 0.9226], ["O", 0.4704, 0.301, 0.7161], ["O", 0.5822, 0.0103, 0.823], ["O", 0.861, 0.1734, 0.5373], ["O", 0.525, 0.9531, 0.9533], ["O", 0.451, 0.4833, 0.7992], ["O", 0.889, 0.8589, 0.9806], ["O", 0.5335, 0.1012, 0.6666], ["Ca", 0.6611, 0.728, 0.5193], ["O", 0.2962, 0.9884, 0.659], ["Ge", 0.2352, 0.0451, 0.5244], ["O", 0.6918, 0.3543, 0.9015], ["O", 0.8739, 0.8783, 0.4223], ["Ge", 0.6915, 0.1133, 0.6623], ["O", 0.155, 0.3945, 0.9098], ["O", 0.0227, 0.3819, 0.6809], ["O", 0.5188, 0.7373, 0.5709], ["O", 0.6573, 0.5732, 0.6005], ["Ge", 0.0529, 0.6662, 0.8089], ["O", 0.6609, 0.6295, 0.8076], ["O", 0.9978, 0.2391, 0.6106], ["Ge", 0.9055, 0.8645, 0.5911], ["O", 0.7304, 0.5507, 0.9572], ["O", 0.7892, 0.1801, 0.8317], ["O", 0.0223, 0.0477, 0.4526], ["O", 0.3544, 0.0685, 0.7356], ["O", 0.1516, 0.925, 0.8779], ["O", 0.4489, 0.3309, 0.5118], ["O", 0.6037, 0.1279, 0.5207], ["Ge", 0.1203, 0.3766, 0.7908], ["Ge", 0.0585, 0.6918, 0.639], ["Ge", 0.2396, 0.3166, 0.8756], ["Ge", 0.5044, 0.6222, 0.6049], ["O", 0.9277, 0.2584, 0.8857], ["O", 0.7988, 0.8219, 0.5592], ["O", 0.5192, 0.4377, 0.9603], ["O", 0.7779, 0.1943, 0.4572], ["O", 0.3983, 0.3271, 0.8765], ["O", 0.0834, 0.7863, 0.9404], ["O", 0.1131, 0.9777, 0.7215], ["O", 0.3209, 0.3738, 0.9869], ["O", 0.208, 0.6498, 0.6258], ["O", 0.9006, 0.835, 0.7283], ["O", 0.6073, 0.1509, 0.7604], ["O", 0.0753, 0.5288, 0.784], ["Ca", 0.1934, 0.1727, 0.6035], ["Ge", 0.2475, 0.035, 0.9007], ["Ge", 0.451, 0.1848, 0.7513], ["O", 0.8974, 0.6908, 0.8134], ["Ge", 0.9913, 0.4022, 0.6289], ["Ge", 0.4999, 0.0345, 0.4944], ["O", 0.5154, 0.7206, 0.9558]]}, "definitions": "The barrier for holes is the channel's valence edge less the insulator's, and that for electrons is the insulator's conduction edge less the channel's. By our own rule, the glass's valence edge passes over one filled level for every 20 anions, which in oxides usually puts it 0.2 to 0.7 eV under the highest, and with nitrogen can put it further. Its conduction edge passes over up to as many empty levels that are spread over fewer than ten atoms.", "notes_on_the_results": {"why_null": "Most of this design's stacks have no gap, so charge can cross their interfaces and pin the line-up. The mean barriers are left null, as are those of each stack with no gap."}, "run_times": ["r²SCAN and HSE06 on the channel's crystal in our DFT code (8 atoms): 120 s on 16 vCPUs (Intel Xeon).", "melt, quench and vibrations of the glass with PET-MAD, 6 runs (116 atoms): 1,270 to 2,792 s each on 4 vCPUs (AMD EPYC, Intel Xeon).", "r²SCAN relaxation of the glass in our DFT code, 6 runs (116 atoms): 188 to 1,297 s each on 16 vCPUs (AMD EPYC, Intel Xeon).", "levels of the glass in our DFT code, once with HSE06 and twice with dielectric-dependent PBE0, 6 runs (116 atoms): 676 to 1,976 s each on 16 vCPUs (AMD EPYC, Intel Xeon).", "melt and quench of the insulator on the channel with PET-MAD, 10 runs (232 atoms): 1,147 to 1,964 s each on 16 vCPUs (AMD EPYC).", "r²SCAN relaxation of the stack in our DFT code, 10 runs (232 atoms): 251 to 409 s each on 16 vCPUs (AMD EPYC, Intel Xeon)."]}